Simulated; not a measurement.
{"formula": "Pt2O3F2", "space_group": "P-1", "property": "relaxed structure and formation energy", "method": {"name": "r²SCAN", "program": "our DFT code", "known_error": "On oxides and halides in our tests, it missed measured formation enthalpies by 0.07 eV per atom and volumes by 1% on average. Its competing phases and elements may have used any of our builds. Put on one zero, their energies agreed within 0.13 meV per atom in nine of ten, but about one magnetic run in fifty ended in another state."}, "notes": ["The values with spin–orbit coupling rest on a further run, with no atom moved and the spins started along c. All the others leave it out. In our tests on six compounds, our DFT code and VASP differed by 0.01 eV per atom on average in the coupling's effect on the formation energy.", "The hull is built from a list of measured and predicted phases of these elements, in the same method. Most of those were relaxed by a learned potential and then loosely by DFT, which in a few left the potential's cell as it was.", "In our tests the cohesive energies of 22 transition metals missed by 0.4 eV per atom on average, and a compound carries its elements' errors in proportion.", "The states at the Fermi level are averaged over about 0.1 eV.", "A label such as Pt1 counts that element's sites, in the structure's order.", "The formation energy is relative to fcc Pt, O₂ molecules and F₂ molecules.", "Our list of phases has no other structure of this formula, so none was compared.", "Without a U, r²SCAN can turn an insulating oxide or halide with moments into a metal.", "r²SCAN can give a metal moments that are too large, or that the real one lacks, and can choose the wrong order."], "caution": "Some of these results are doubtful; see the notes after them.", "structure": {"cell": {"a": 4.627, "b": 5.489, "c": 6.726, "alpha": 79.12, "beta": 70.67, "gamma": 89.03}, "sites": [["Pt", "2i", 0.091, 0.2189, 0.3027], ["Pt", "2i", 0.3935, 0.3028, 0.7019], ["O", "2i", 0.0004, 0.5542, 0.1948], ["O", "2i", 0.1938, 0.8607, 0.3996], ["O", "2i", 0.4084, 0.3565, 0.3987], ["F", "2i", 0.189, 0.9527, 0.8068], ["F", "2i", 0.4188, 0.2537, 0.0019]], "relaxed_in": "r²SCAN", "before_relaxation": {"source": "a calculated one from the Open Quantum Materials Database", "space_group": "P-1", "cell": {"a": 4.713, "b": 5.323, "c": 6.861, "alpha": 73.72, "beta": 70.41, "gamma": 88.39}, "sites": [["Pt", "2i", 0.0963, 0.2326, 0.2979], ["Pt", "2i", 0.3915, 0.2875, 0.7064], ["O", "2i", 0.0036, 0.5885, 0.1791], ["O", "2i", 0.1873, 0.8503, 0.3978], ["O", "2i", 0.4125, 0.3484, 0.3992], ["F", "2i", 0.1845, 0.919, 0.8172], ["F", "2i", 0.4243, 0.2522, 0.003]]}}, "values": {"formation_energy_eV_per_atom": -0.837, "energy_above_hull_meV_per_atom": 79, "cohesive_energy_eV_per_atom": 3.93, "band_gap_eV": 0.0, "states_at_fermi_level_per_eV_per_atom": 0.3, "unenhanced_sommerfeld_coefficient_mJ_per_K2_per_mol_of_atoms": 0.71, "density_g_per_cm3": 10.0, "volume_Å3_per_atom": 11.29, "magnetic_order": "ferromagnetic", "kind_of_order_is_decided_in_this_method": false, "net_moment_μB_per_formula_unit": 0.09, "formation_energy_with_spin_orbit_eV_per_atom": -0.864, "band_gap_with_spin_orbit_eV": 0.0, "states_at_fermi_level_with_spin_orbit_per_eV_per_atom": 0.16, "dimensions_of_bonding": 3, "is_polar": false, "nearest_neighbours_Å": {"Pt–O": 1.93, "Pt–F": 2.01}, "neighbours": {"Pt1 and Pt2": "4 O at 1.93 to 2.06 Å and 2 F at 2.01 to 2.06 Å [PtO₄F₂ octahedron, angles 78 to 104°]", "O1": "2 Pt at 1.93 and 1.94 Å (124° apart)", "O2": "3 Pt (1 at 1.97, 1 at 2.05 and 1 at 2.06 Å)", "O3": "3 Pt (1 at 1.98, 1 at 1.99 and 1 at 2.00 Å)", "F1 and F2": "2 Pt at 2.01 to 2.06 Å (130 to 133° apart)"}, "shortest_distances_of_other_pairs_Å": {"Pt–Pt": 3.02}, "lowest_mixture_of_other_formulas": [{"formula": "PtO2", "space_group": "Pnnm", "share_of_atoms": 0.643, "formation_energy_eV_per_atom": -0.625, "structure_is_from": "the Materials Project"}, {"formula": "PtF4", "space_group": "Fdd2", "share_of_atoms": 0.357, "formation_energy_eV_per_atom": -1.44, "structure_is_from": "the Materials Project"}], "energy_above_that_mixture_meV_per_atom": 79}, "notes_on_the_results": {"notes": ["DFT reaches this structure both by itself and after a learned potential has taken the relaxation's first steps. No distortion of lower symmetry was looked for, except any that an order of spins or orbitals brings, so the crystal may be unstable against one.", "Through its 4 O and 2 F, each Pt shares an edge with 1 Pt, and corners with 7 Pt (Pt–O/F–Pt 123 to 133°).", "The magnetic order is undecided, since the lowest states are too close to rank with confidence.", "The moments vanish in a run with spin–orbit coupling, so the magnetic order that is given may exist only without it."]}, "run_times": {"relaxation_and_ground_state": ["The learned potential PET-MAD, first guess at the structure, which DFT may not use (14 atoms): 11 s on 4 vCPUs (Intel Xeon).", "Our DFT code, r²SCAN single point, 11 runs: from 6 s (28 atoms, 60 k-points, spin-polarised, light settings) to 48 s (14 atoms, 630 k-points, spin-polarised) on 16 vCPUs (AMD EPYC), summing to 2.9 min.", "Our DFT code, r²SCAN single point (14 atoms, 120 k-points, light settings): 11 s on 4 vCPUs (AMD EPYC).", "Our DFT code, r²SCAN relaxation, 4 runs (14 atoms): from 10 s (96 k-points, 2 steps) to 55 s (280 k-points, spin-polarised, 8 steps) on 16 vCPUs (AMD EPYC), summing to 2.0 min.", "Our DFT code, r²SCAN single point with band energies (14 atoms, 630 k-points, bands at 682 k-points, spin-polarised): 61 s on 16 vCPUs (AMD EPYC).", "Our DFT code, r²SCAN single point with density of states (14 atoms, 128 k-points, 1,024-point k-mesh for the density of states, spin-polarised): 25 s on 16 vCPUs (AMD EPYC).", "Our DFT code, r²SCAN+SOC single point with density of states (14 atoms, 128 k-points, 1,024-point k-mesh for the density of states): 5.6 min on 16 vCPUs (AMD EPYC).", "Together these used 3.2 vCPU-hours."]}}